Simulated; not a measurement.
{"formula": "VOF3", "space_group": "Pca2_1", "property": "spin–orbit splittings at the band edges", "method": {"name": "r²SCAN with spin–orbit coupling", "program": "dft", "known_error": "In our tests on 11 semiconductors with no atom heavier than tellurium, r²SCAN's split-off energies were typically 5% under the measured ones (in Carrier and Wei, arXiv:cond-mat/0403409), while its gaps are usually too narrow, and its spin splittings have had only one test against measurement (Sakano et al., arXiv:1205.3005)."}, "notes": ["The bands, and so the gap, were made self-consistent with spin–orbit coupling, with no atom moved.", "Coordinates of k are in the reciprocal axes of the conventional cell.", "The remaining notes are on the crystal's structure and ground state.", "In our tests on thirteen oxides of pentavalent V, the gap in r²SCAN was from 13% narrower than the measured one to 30% wider, and more often wider."], "caution": "The crystal's structure or ground state is in some doubt; see the notes after the results.", "structure": {"cell": {"a": 7.087, "b": 4.869, "c": 8.077}, "sites": [["V", "4a", -0.0194, 0.03, 0], ["O", "4a", 0.0486, 0.8516, 0.3219], ["F", "4a", 0.0843, 0.72, 0.641], ["F", "4a", 0.0703, 0.7009, 0.9792], ["F", "4a", 0.2602, 0.1406, 0.5355]], "relaxed_in": "r²SCAN+rVV10", "starting_structure": "a calculated one from the Materials Project"}, "values": {"r²SCAN_gap_without_the_coupling_eV": 3.45, "r²SCAN_gap_with_the_coupling_eV": 3.45, "valence_top_at": "zone-boundary point k = (0, 0.5, 0)", "conduction_bottom_at": "Γ", "valence_spin_splitting_meV": 0, "valence_spin_splitting_coefficient_α_eV_Å": "under 0.05", "conduction_spin_splitting_meV": 0, "conduction_spin_splitting_coefficient_α_eV_Å": "under 0.05"}, "ground_state": {"method": "r²SCAN+rVV10", "program": "dft", "energy_above_hull_meV_per_atom": 49, "magnetic_order": "none"}, "notes_on_the_results": {"notes": ["Without the coupling, neither edge is a threefold level that lies clear of the other bands, so no split-off energy is given.", "Spins at the valence edge: the band's two branches lie within 1 meV of each other. Near the zone-boundary point k = (0, 0.5, 0) they have no splitting that is linear in k, or one with a coefficient under 0.05 eV Å.", "Spins at the conduction edge: the band's two branches lie within 1 meV of each other. Near Γ they have no splitting that is linear in k, or one with a coefficient under 0.05 eV Å. The fit gives about 0.005, which is too small to be resolved here.", "The remaining notes are on the crystal's structure and ground state.", "The crystal lies 49 meV per atom above another structure of this formula, one from our own calculations in space group P2_1/c.", "Another structure of this formula, one from the Materials Project in space group P2_1/c, lies 32 meV per atom below the crystal."]}, "run_times": {"this_property": ["r²SCAN single point, 2 runs (20 atoms): 21 s (54 k-points) and 37 s (144 k-points) on 4 vCPUs (Intel Xeon).", "r²SCAN single point with band energies (20 atoms, 54 k-points, bands at 72 k-points): 36 s on 16 vCPUs (Intel Xeon).", "r²SCAN single point with band energies, 2 runs (20 atoms, 54 k-points): 29 s (bands at 7 k-points) and 36 s (bands at 16 k-points) on 4 vCPUs (Intel Xeon).", "r²SCAN+SOC single point with band energies (20 atoms, 54 k-points, with a search for the band edges over many further k-points): 3.1 min on 16 vCPUs (Intel Xeon).", "Together these used 68 vCPU-minutes."]}}